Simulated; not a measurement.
{"formula": "C12H10Br6CuN2O2", "space_group": "P2_1/c", "property": "orbital make-up of the electronic states", "method": {"name": "r²SCAN+rVV10, with Löwdin's projections of the states", "program": "our DFT code", "known_error": "In our tests on 61 crystals, our DFT code and VASP agreed within 0.05 eV on a centre and 1 point on a share nine times in ten, but another choice of orbitals often changes a share by 10 to 60% of itself, and typically moves a centre by 0.1 eV, or by 0.3 for an early metal's d and 0.7 for a metal's p."}, "notes": ["Our DFT code projects the states on free atoms' orbitals, made orthogonal by Löwdin's method, and our own script averages over energy, so counts and shares are approximate.", "A shell's centre is the mean energy of the middle 80% of its filled states, over all its element's atoms, and its marks are the means around their 10% and 90% points. Its count includes its share of the bonds, so a formally empty shell has one too.", "What a shell has below the lowest energy that is counted, as in the 2s bands of N, O and F, is left out, so its count can be short.", "Energies are from the valence-band top, and states are counted down to −12 eV. A shell may have gaps between its marks, so its centre is a mean and needn't be a level. Weight in a distant band can pull a mark far out, and the centre too.", "The shares of the highest filled and the lowest empty state are means over any states that are degenerate with them. Those within 0.3 eV can differ, since a flatter band nearby can outweigh that state.", "The rest of the states lies in shells that aren't named, such as most elements' outer s, or in no orbital, as between the atoms. Most metals' empty p shells aren't projected on, so their neighbours' counts and shares take in part of that weight.", "These states are calculated without spin–orbit coupling, which would split Br 4p.", "The remaining notes are on the crystal's structure and ground state.", "r²SCAN binds monovalent Cu in oxides too weakly against divalent Cu and the metal, by about 0.1 eV for each Cu atom in our test against measurement. So it makes Cu₂O unstable against CuO and Cu, though the real one is stable.", "Without a U, the gap in r²SCAN+rVV10 of a compound with moments on an open d shell can be several times too narrow.", "r²SCAN+rVV10 can choose the wrong magnetic order, or give one to a crystal that really has none."], "caution": "The crystal's structure or ground state is in some doubt; see the notes after the results.", "values": {"filled_shells": {"N 2p": {"electrons_per_atom": 4.3, "centre_eV": -6.65, "lower_mark_eV": -8.3, "upper_mark_eV": -3.3}, "H 1s": {"electrons_per_atom": 0.5, "centre_eV": -7.27, "lower_mark_eV": -9.2, "upper_mark_eV": -4.7}, "Cu 3d": {"electrons_per_atom": 9.3, "centre_eV": -2.55, "lower_mark_eV": -4.9, "upper_mark_eV": -1.3}, "C 2p": {"electrons_per_atom": 2.6, "centre_eV": -5.64, "lower_mark_eV": -9.9, "upper_mark_eV": -1.3}, "O 2p": {"electrons_per_atom": 4.8, "centre_eV": -4.2, "lower_mark_eV": -8.2, "upper_mark_eV": -0.9}, "Br 4p": {"electrons_per_atom": 5.0, "centre_eV": -3.29, "lower_mark_eV": -6.3, "upper_mark_eV": -1.8}}, "shares_within_0.3_eV_of_the_valence_band_top_percent": {"C 2p": 31, "O 2p": 25, "Cu 3d": 18, "N 2p": 12, "Br 4p": 10, "the rest": 4}, "shares_within_0.3_eV_of_the_conduction_band_bottom_percent": {"Cu 3d": 55, "O 2p": 14, "N 2p": 14, "C 2p": 9, "Br 4p": 2, "the rest": 7}, "shares_of_the_highest_filled_state_percent": {"C 2p": 35, "O 2p": 25, "Cu 3d": 15, "Br 4p": 11, "N 2p": 10, "the rest": 4}, "shares_of_the_lowest_empty_state_percent": {"Cu 3d": 55, "N 2p": 14, "O 2p": 14, "C 2p": 8, "Br 4p": 1, "the rest": 7}, "other_spins_edge_below_the_valence_band_top_eV": 0.31, "other_spins_edge_above_the_conduction_band_bottom_eV": 1.43, "top_and_bottom_have_opposite_spins": true}, "structure": {"cell": {"a": 4.623, "b": 12.99, "c": 16.197, "beta": 107}, "sites": [["N", "4e", 0.2213, 0.0893, 0.9414], ["H", "4e", 0.1503, 0.7148, 0.232], ["H", "4e", 0.0763, 0.1332, 0.8957], ["H", "4e", 0.3594, 0.0512, 0.912], ["H", "4e", 0.3532, 0.1379, 0.986], ["H", "4e", 0.4391, 0.5309, 0.8941], ["Cu", "2a", 0, 0, 0], ["C", "4e", 0.0029, 0.1524, 0.2662], ["C", "4e", 0.0584, 0.1257, 0.1893], ["C", "4e", 0.1477, 0.0969, 0.3398], ["C", "4e", 0.2526, 0.0447, 0.181], ["C", "4e", 0.333, 0.0139, 0.3369], ["C", "4e", 0.376, 0.5114, 0.7583], ["O", "4e", 0.3147, 0.0226, 0.1097], ["Br", "4e", 0.0918, 0.1358, 0.4472], ["Br", "4e", 0.1338, 0.7036, 0.4111], ["Br", "4e", 0.3941, 0.1305, 0.7475]], "relaxed_in": "r²SCAN+rVV10", "starting_structure": "a measured one from the Crystallography Open Database"}, "ground_state": {"method": "r²SCAN+rVV10", "program": "our DFT code", "energy_above_hull_meV_per_atom": 296, "magnetic_order": "ferromagnetic", "kind_of_order_is_decided_in_this_method": false}, "notes_on_the_results": {"notes": ["The remaining notes are on the crystal's structure and ground state.", "The magnetic order is undecided, since the lowest states are too close to rank with confidence."]}, "run_times": {"this_property": ["Our DFT code, r²SCAN+rVV10 single point with density of states (66 atoms, 54 k-points, 240-point k-mesh for the density of states, spin-polarised): 9.4 min on 16 vCPUs (AMD EPYC)."]}}